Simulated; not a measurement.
{"formula": "CdSiP2", "space_group": "I-42d", "property": "barrier to an ion's migration", "of": {"ion": "Cd", "charge": 2, "mechanism": "interstitial", "path": "the easiest"}, "method": {"name": "HSE06 in a supercell, on paths from nudged elastic bands in the learned potential PET-MAD", "program": "The DFT code, with UPET 0.3.1 and ASE 3.30 for the paths", "known_error": "In our tests on 21 barriers of charged defects in insulators, nearly all of them vacancies, HSE06 missed the measured one by 0.16 eV on average and was too low in 17, where r²SCAN missed by 0.13 eV."}, "notes": ["The barrier is the least energy, above the lowest form of one isolated interstitial, at which the hops that were found join into an endless path. The energy to make the interstitial, its binding to other defects, and zero-point motion are left out.", "The potential's own figures, the hops' lengths and the size corrections come from structures that the learned potential PET-MAD relaxed and DFT didn't. The potential was trained on r²SCAN, and has no notion of charge.", "Each energy has its own size correction, for the strain between the defect and its periodic copies, which the potential finds in a cell of 320 atoms.", "HSE06 samples the supercell's whole zone with one special k-point.", "Fixed settings of the search for hops, unless a run says otherwise: BFGS relaxes the defect's forms to 0.015 eV/Å or for 150 steps, whichever comes first. Each hop is first relaxed halfway along, in up to 5 of the roomiest ways past the atoms in between. Only hops that may bear on a barrier, and a few more, get a band, by one of those ways. Another way gets one only if its middle lies below that band's top, so a lower way can be missed. A band starts with 5 to 9 images between its ends, and has springs of 1 eV/Å² and the improved tangent. FIRE moves it to 0.3 eV/Å or for 25 steps, and then, with its top image climbing and looser limits for the others, to 0.04 eV/Å or for 80 steps. A band that passes a resting place is split there. A top image that hasn't settled is then moved on its own, by BFGS. A hop is given up if its ends relax to other places, if over 0.12 eV/Å is left on its top image, or if an atom jumps over 2.2 Å between images. In a larger cell BFGS relaxes each form and saddle to 0.01 eV/Å or for 110 steps, with a saddle kept from moving along its band. Any band still running 120 minutes into the search is stopped, and so is any relaxation at 180 minutes.", "Fixed settings of DFT's correction of a hop: it takes up to 10 quasi-Newton steps, which start from the potential's force constants and move no atom over 0.2 Å. They end once the next is predicted to change the energy by under 0.02 eV, or 0.06 after the last that is allowed, and that change is added. A saddle whose first forces reach 0.15 eV/Å (rms) is also tested by a step off it, if any step is left. HSE06 takes its own such steps after the semilocal functional's, from that one's geometry and force constants wherever it has settled the cell.", "The remaining notes are on the crystal's structure and ground state.", "The gap in r²SCAN is typically 20 to 30% too narrow, by our tests."], "caution": "Some of these results are doubtful; see the notes after them.", "structure": {"cell": {"a": 5.694, "c": 10.482}, "sites": [["Cd", "4a", 0, 0, 0], ["Si", "4b", 0, 0, 0.5], ["P", "8d", 0.2962, 0.25, 0.125]], "relaxed_in": "r²SCAN", "starting_structure": "a calculated one from the Open Quantum Materials Database"}, "values": {"barrier_eV": 0.19, "path_crosses_the_crystal": "in all three directions", "hops_calculated_in_DFT": [{"between": "form A and form B", "atoms_move_by_Å": [1.44, 1.37], "saddle_above_the_lowest_form_eV": 0.15}, {"between": "form A and form B", "atoms_move_by_Å": [1.52, 1.42], "saddle_above_the_lowest_form_eV": 0.16}, {"between": "form B and form C", "atoms_move_by_Å": [1.52, 0.77], "saddle_above_the_lowest_form_eV": 0.19}, {"between": "form B and form C", "atoms_move_by_Å": [1.44, 0.78], "saddle_above_the_lowest_form_eV": 0.22}], "energy_above_the_lowest_form_eV": {"form A": 0.0, "form B": 0.14, "form C": 0.17}, "neighbours_of_the_ion_that_moves_farthest": {"at_the_limiting_saddle": "3 P at 2.41 to 2.67 Å and 2 Si at 3.25 to 3.65 Å", "nearest_other_atom_there": "Cd at 2.65 Å", "nearest_P_there_had_they_not_moved": "2.12 to 2.62 Å"}, "size_correction_in_the_barrier_eV": 0.04, "by_the_learned_potential_alone": {"barrier_eV": 0.19, "energies_along_the_limiting_hop_without_size_correction_eV": [0.03, 0.06, 0.11, 0.15, 0.16, 0.15, 0.14], "limiting_hop_bows_by_Å": 0.0}}, "ground_state": {"method": "r²SCAN", "program": "dft", "energy_above_hull_meV_per_atom": 0, "magnetic_order": "none"}, "notes_on_the_results": {"notes": ["The supercell has 64 atoms and repeats every 11.4 Å, with the crystal's lattice held. The interstitial is made by adding Cd²⁺, against a uniform background charge, so no polaron goes with it. The lattice is r²SCAN's, and HSE06's own could give another barrier. The potential has no notion of charge, so its own energies may be those of another charge.", "As the potential relaxes it, without DFT, the interstitial can rest in several forms. Form A is at (0.50, 0.00, 0.55), with 4 P at 2.46 to 2.62 Å and 3 Si at 3.01 to 3.22 Å. Form B, which is 0.07 eV higher, is a pair of Cd atoms 2.74 Å apart, in place of one on a site of Cd. Form C, which is 0.17 eV higher, is at (0.25, 0.34, 0.37), with 5 P at 2.64 to 2.96 Å and 2 Si at 2.85 Å.", "For the interstitial, DFT's energy is that of a structure which the potential relaxed and DFT didn't, since DFT's forces on it were already small.", "For comparison, r²SCAN by the DFT code puts the limiting saddle 0.17 eV above the same form of the interstitial, with the same correction for the cell's size, where HSE06 has 0.19. r²SCAN's forces were already small for the interstitial, which it left as the potential had relaxed it.", "On the interstitial as the potential had relaxed it, HSE06 found forces of 0.06 eV/Å (rms), for which the change from relaxing, under 0.02 eV, was only estimated. On the saddle as r²SCAN had relaxed it, HSE06 found forces of 0.03 eV/Å (rms), for which the change from relaxing, under 0.02 eV, was only estimated.", "In the supercell the potential has 0.15 eV for the saddle that limits its own easiest path, and on the same structures, with no atom moved, a second potential, PET-OMat, has 0.07 eV.", "The search follows a limited number of forms and hops, and can miss a lower path. Of 7 candidate hops, 5 were followed to a saddle, and 1 of those proved to be several hops in a row."]}, "run_times": {"this_property": ["HSE06 single point, 8 runs: from 11 s (8 atoms, 32 k-points) to 64 s (65 atoms, 1 k-point, charged cell) on 16 vCPUs (AMD EPYC), summing to 6.7 min.", "r²SCAN single point, 14 runs: from 6 s (8 atoms, 32 k-points) to 49 s (65 atoms, 1 k-point, charged cell) on 4 vCPUs, summing to 5.7 min.", "The learned potential PET-MAD, relaxations and nudged elastic bands for an interstitial's hops, then single points of the smaller cell in PET-OMat (65 atoms, at least 5 paths, minima and saddles relaxed again with 321 atoms): 2.3 min on 16 vCPUs (AMD EPYC).", "The learned potential PET-MAD, finite-difference Hessian to precondition DFT's steps, 7 runs (65 atoms): 59 to 64 s each on 4 vCPUs (AMD EPYC), summing to 7.2 min.", "Together these used 3.3 vCPU-hours."]}}